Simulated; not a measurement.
{"formula": "Sn4As3", "space_group": "R-3m", "property": "the optical frequencies, with the atoms that move in each", "method": {"name": "lattice dynamics at Γ, starting from the crystal as relaxed in r²SCANh", "program": "our DFT code", "run_in": "r²SCANh", "as_run": ["Our DFT code calculated the vibrations at Γ from displacements in r²SCANh, for the relaxed crystal. No second code here has checked a metal's vibrations in a hybrid."], "in_general": "The harmonic frequencies at the zone centre of the primitive cell are calculated in the ground state's own method and magnetic order, for a metal or an insulator. They leave out the longitudinal shift, anharmonicity and the rest of the zone, so they can't show that a crystal is stable. Against 15 or more crystals' measurements, r²SCAN's and HSE06's highest frequency was typically 2 or 3% off, more if soft. Our DFT code gives the force constants, or VASP the forces on displaced atoms, from which our own scripts take them. The scripts impose the crystal's symmetry and the acoustic sum rule, and find the modes."}, "notes": ["Our DFT code calculated the vibrations at Γ from displacements in r²SCANh, for the relaxed crystal. No second code here has checked a metal's vibrations in a hybrid."], "values": {"lowest_optical_vibration_at_Γ_in_cm⁻¹": 31, "highest_vibration_at_Γ_without_the_longitudinal_shift_in_cm⁻¹": 178}, "structure": {"cell": {"a": 4.092, "c": 37.05}, "sites": [["Sn", "6c", 0, 0, 0.1343], ["Sn", "6c", 0, 0, 0.2899], ["As", "3a", 0, 0, 0], ["As", "6c", 0, 0, 0.4305]], "relaxed_in": "r²SCANh", "starting_structure": "a calculated one from the Materials Project"}, "notes_on_the_results": {"notes": ["Optical vibrations at Γ in cm⁻¹, each with the element that has the largest share of its kinetic energy: 31 (×2, 79% Sn), 49 (×2, 69% Sn), 58 (69% Sn), 77 (61% Sn), 78 (×2, 96% Sn), 117 (×2, 79% As), 119 (75% As), 135 (92% Sn), 159 (×2, 65% As), 165 (×2, 67% As), 174 (53% As), 178 (62% As).", "Each element's frequency in cm⁻¹, if one of its atoms moved in every primitive cell, all in step, with the other atoms held, as a root mean square over sites and directions: Sn 96 and As 127. The root mean square of all the frequencies at Γ, with the three acoustic ones as zero, is 110 cm⁻¹."]}, "run_times": {"this_calculation": ["Our DFT code, r²SCANh finite-difference Γ-point phonons with their ground state (7 atoms, 675 k-points): 33 min on 32 vCPUs (AMD EPYC).", "Our DFT code, r²SCAN single point with band energies (7 atoms, 338 k-points, bands at 144 k-points): 17 s on 16 vCPUs (Intel Xeon).", "Together these used 18 vCPU-hours."]}}